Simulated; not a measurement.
{"formula": "Y2Ag2USe6", "space_group": "P-1", "property": "effective masses", "method": {"name": "r²SCAN+rVV10 without spin–orbit coupling or phonons, as the bare bands' conductivity masses, averaged over each edge's carriers at 300 K", "program": "The DFT code and BoltzTraP2 26.3.1", "known_error": "We have no test on magnets or on bands as narrow as its holes', whose masses depend strongly on the functional, and whose real carriers often hop as small polarons."}, "notes": ["A carrier's mass is the harmonic mean over directions.", "The distance to the next band is the least at one k-point, among the states within 0.1 eV of the edge.", "A density-of-states mass is that of one band with both spins which would hold as many carriers.", "The moments are held in their order, which a real crystal may have lost at 300 K. Another order, even of nearly the same energy, can halve or double a heavy mass.", "In reality an actinide's 5f bands are much changed by spin–orbit coupling and by correlation, which are left out, so the figures for any edge that is made of them are only a rough guide.", "Coordinates of k are in the reciprocal axes of the conventional cell.", "The remaining notes are on the crystal's structure and ground state.", "A partly filled 5f shell has several states in r²SCAN, and a calculation can end in one that is up to 0.1 eV per atom above the lowest, with another gap and another ranking of the magnetic orders. An order of the 5f electrons can distort a crystal far more here than it really does: in our tests it strained a cubic one by 3.5%.", "The ground state's moments on uranium are the spins alone, without the orbital moments that spin–orbit coupling brings. The real moments on uranium, and their order, may be quite different, or they may vanish.", "r²SCAN puts the filled 5f levels of uranium too high and the empty ones too low, so the real gap may be much wider than r²SCAN's.", "r²SCAN+rVV10 can choose the wrong magnetic order, or give one to a crystal that really has none."], "caution": "Some of these results are doubtful; see the notes after them.", "structure": {"cell": {"a": 6.667, "b": 7.164, "c": 7.23, "alpha": 60.32, "beta": 83.2, "gamma": 77.97}, "sites": [["Ag", "2i", 0.4885, 0.8972, 0.2369], ["Y", "2i", 0.0003, 0.3325, 0.3353], ["U", "1a", 0, 0, 0], ["Se", "2i", 0.236, 0.2905, 0.995], ["Se", "2i", 0.2371, 0.6224, 0.3301], ["Se", "2i", 0.2368, 0.9567, 0.6591]], "relaxed_in": "r²SCAN+rVV10", "starting_structure": "a calculated one from the Alexandria database"}, "values": {"electron_mass_mₑ": 2.8, "electron_masses_by_direction_mₑ": {"at 13° from the normal to the ac plane": 1.9, "at 21° from c": 2.4, "at 20° from the normal to the bc plane": 9.1}, "electron_density_of_states_mass_mₑ": 2.1, "effective_density_of_conduction_states_at_300_K_per_cm3": 7.7e+19, "conduction_bottom_at": "zone-boundary point k = (0.5, 0, 0.5)", "distance_to_the_next_conduction_band_of_its_spin_eV": 0.19, "distance_to_the_conduction_bottom_of_the_other_spin_eV": 0.62, "hole_mass_mₑ": 5.3, "hole_masses_by_direction_mₑ": {"at 24° from [1−11]": 4.0, "at 21° from b": 6.2, "at 22° from [11−1]": 6.4}, "hole_density_of_states_mass_mₑ": 4.8, "effective_density_of_valence_states_at_300_K_per_cm3": 2.6e+20, "valence_top_at": "near k = (−0.33, 0.29, 0.59)", "distance_to_the_next_valence_band_of_its_spin_eV": 0.01, "distance_to_the_valence_top_of_the_other_spin_eV": 0.45}, "ground_state": {"method": "r²SCAN+rVV10", "program": "dft", "energy_above_hull_meV_per_atom": 36, "magnetic_order": "ferromagnetic", "kind_of_order_is_decided_in_this_method": false}, "notes_on_the_results": {"notes": ["HSE06 puts the valence top near k = (0.18, 0.42, 0.36), so the holes' masses may differ from these.", "The gap of these bands, 0.75 eV, is well under HSE06's, 2.16, so their edges may be other states than the real ones, or have other shapes.", "The remaining notes are on the crystal's structure and ground state.", "The crystal's relaxation began in space group C2/m with 11 atoms in the primitive cell, and didn't keep that symmetry.", "The magnetic order is undecided, since the lowest states are too close to rank with confidence.", "The gap depends on the order: in r²SCAN+rVV10 and on the same k-points, another state, with opposed spins and no net moment, has a gap that is 0.10 eV wider."]}, "run_times": {"this_property": ["r²SCAN+rVV10 single point with band energies, 6 runs (11 atoms, 140 k-points, spin-polarised): from 38 s (bands at 290 k-points) to 2.7 min (bands at 320 k-points) on 16 vCPUs, summing to 8.2 min.", "BoltzTraP2, band interpolation and Boltzmann transport (11 atoms, 6 bands, 403 irreducible k-points): 9 s on 4 vCPUs (AMD EPYC).", "Together these used 2.2 vCPU-hours."]}}